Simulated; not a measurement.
{"formula": "CrZn6", "space_group": "Fm-3m", "property": "relaxed structure and formation energy", "method": {"name": "r²SCAN", "program": "dft", "known_error": "On magnetic metals in our tests, it missed measured formation enthalpies by 0.08 eV per atom and volumes by 2% on average. Its competing phases and elements may have used any of our builds. Put on one zero, their energies agreed within 0.13 meV per atom in nine of ten, but about one magnetic run in fifty ended in another state."}, "notes": ["A learned potential took the relaxation's first steps, and DFT finished it. No distortion of lower symmetry was looked for, except any that an order of spins or orbitals brings, so the crystal may be unstable against one.", "The hull is built from a list of measured and predicted phases of these elements, in the same method. Most of those were relaxed by a learned potential and then loosely by DFT, which in a few left the potential's cell as it was.", "In our tests the cohesive energies of 22 transition metals missed by 0.4 eV per atom on average, and a compound carries its elements' errors in proportion.", "The states at the Fermi level are averaged over about 0.1 eV.", "The formation energy is relative to antiferromagnetic bcc Cr and hcp Zn.", "Our list of phases has no other structure of this formula, so none was compared.", "r²SCAN puts the magnetic metals Cr, Fe and Co too low in energy beside many of their compounds, so one that has been made can seem unstable, most of all where that element is among its competing phases. In our tests, the formation energies of CoSb, Co₂P, Zr₂Co, HfCo₂, FeGe, FeSi and Cr₃Si lay about 0.1 to 0.2 eV per atom above measured ones, but those of Pt's alloys with Cr or Fe (CrPt₃, FePt, FePt₃ and Fe₃Pt) lay about as far below.", "r²SCAN can give a metal moments that are too large, or that the real one lacks, and can choose the wrong order."], "caution": "Some of these results are doubtful; see the notes after them.", "values": {"formation_energy_eV_per_atom": 0.014, "energy_above_hull_meV_per_atom": 62, "cohesive_energy_eV_per_atom": 1.75, "band_gap_eV": 0.0, "states_at_fermi_level_per_eV_per_atom": 0.34, "unenhanced_sommerfeld_coefficient_mJ_per_K2_per_mol_of_atoms": 0.81, "density_g_per_cm3": 6.9, "volume_Å3_per_atom": 15.28, "magnetic_order": "antiferromagnetic", "kind_of_order_is_decided_in_this_method": true, "net_moment_μB_per_formula_unit": 0.0, "dimensions_of_bonding": 3, "is_polar": false, "nearest_neighbours_Å": {"Cr–Zn": 2.66}, "neighbours": {"Cr": "12 Zn at 2.66 Å [cuboctahedron]", "Zn": "2 Cr at 2.66 Å and 8 Zn at 2.66 Å"}, "lowest_mixture_of_other_formulas": [{"formula": "Zn", "share_of_atoms": 0.571}, {"formula": "CrZn2", "space_group": "P6_3/mmc", "share_of_atoms": 0.429, "formation_energy_eV_per_atom": -0.114, "structure_is_by_analogy": true}], "energy_above_that_mixture_meV_per_atom": 62}, "structure": {"cell": {"a": 7.535}, "sites": [["Cr", "4a", 0, 0, 0], ["Zn", "24d", 0, 0.25, 0.25]], "relaxed_in": "r²SCAN", "before_relaxation": {"source": "a guess, made by putting other elements into another crystal's structure, and relaxing or resizing it with learned potentials", "space_group": "Fm-3m", "cell": {"a": 7.562}, "sites": [["Cr", "4a", 0, 0, 0], ["Zn", "24d", 0, 0.25, 0.25]]}}, "notes_on_the_results": {"notes": ["The relaxed crystal is itself among the listed phases, one built by analogy with a form of MoZn₆.", "In its magnetic order, a distortion strains the crystal by up to 0.3%, which is averaged out in the structure that is given."]}, "run_times": {"relaxation_and_ground_state": ["The learned potential PET-OMat, first guess at the structure, which DFT may not use (7 atoms): 8 s on 4 vCPUs (AMD EPYC).", "r²SCAN single point, 8 runs: from 4 s (7 atoms, 432 k-points, light settings) to 19 s (14 atoms, 216 k-points, spin-polarised, light settings) on 4 vCPUs (AMD EPYC), summing to 97 s.", "r²SCAN single point, 2 runs (14 atoms, spin-polarised): 7 s (256 k-points, light settings) and 11 s (400 k-points) on 16 vCPUs (AMD EPYC).", "r²SCAN relaxation (7 atoms, 7×7×7 k-mesh, spin-polarised, 10 steps): 26 s on 4 vCPUs (AMD EPYC).", "r²SCAN relaxation (14 atoms, 400 k-points, spin-polarised, 4 steps): 16 s on 16 vCPUs (AMD EPYC).", "r²SCAN single point with band energies (14 atoms, 400 k-points, bands at 123 k-points, spin-polarised): 25 s on 16 vCPUs (AMD EPYC).", "Together these used 24 vCPU-minutes."]}}